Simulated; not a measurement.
{"formula": "CsTl(SeH)2", "space_group": "I4/m", "property": "effective masses", "method": {"name": "r²SCAN+rVV10 without spin–orbit coupling or phonons, as the bare bands' conductivity masses, averaged over each edge's carriers at 300 K", "program": "The DFT code and BoltzTraP2 26.3.1", "known_error": "Without spin–orbit coupling, masses in compounds of Tl, Pb, Bi, Po or At can be far off, and in our tests on two lead chalcogenides were about four times the measured ones or more."}, "notes": ["A carrier's mass is the harmonic mean over directions.", "The distance to the next band is the least at one k-point, among the states within 0.1 eV of the edge.", "Spin–orbit coupling on its heavy atoms can change the masses markedly.", "Coordinates of k are in the reciprocal axes of the conventional cell.", "The remaining notes are on the crystal's structure and ground state.", "The gap in r²SCAN+rVV10 is typically 20 to 30% too narrow, by our tests.", "With spin–orbit coupling a gap in r²SCAN+rVV10 is usually too narrow, so it needn't be nearer the real one than the gap without."], "values": {"electron_mass_mₑ": 0.3, "electron_masses_by_direction_mₑ": {"in the ab plane": 0.3, "along c": 0.29}, "electron_density_of_states_mass_mₑ": 0.29, "effective_density_of_conduction_states_at_300_K_per_cm3": 3.8e+18, "conduction_bottom_at": "zone-boundary point k = (0, 0, 1)", "distance_to_the_next_conduction_band_eV": 1.0, "hole_mass_mₑ": 1.3, "hole_masses_by_direction_mₑ": {"in the ab plane": 1.2, "along c": 1.7}, "hole_density_of_states_mass_mₑ": 1.5, "effective_density_of_valence_states_at_300_K_per_cm3": 4.5e+19, "valence_top_at": "zone-boundary point k = (0, 0, 1)", "distance_to_the_next_valence_band_eV": 0.05}, "structure": {"cell": {"a": 8.004, "c": 9.514}, "sites": [["Cs", "4d", 0, 0.5, 0.25], ["Tl", "4e", 0, 0, 0.2043], ["H", "8h", 0.2375, 0.4066, 0], ["Se", "8h", 0.2213, 0.7575, 0]], "relaxed_in": "r²SCAN+rVV10", "starting_structure": "a calculated one, made by putting other elements into a structure from the Materials Project or the Crystallography Open Database and relaxing it with the learned potential PET-OMat"}, "ground_state": {"method": "r²SCAN+rVV10", "program": "dft", "energy_above_hull_meV_per_atom": 21, "magnetic_order": "none"}, "run_times": {"this_property": ["r²SCAN+rVV10 single point with band energies, 2 runs (12 atoms, 3×3×3 k-mesh): 6 s (bands at 1 k-point) and 13 s (bands at 32 k-points) on 4 vCPUs (Intel Xeon).", "r²SCAN+rVV10 single point with band energies, 5 runs (12 atoms, 3×3×3 k-mesh): from 9 s (bands at 211 k-points) to 17 s (bands at 320 k-points) on 16 vCPUs, summing to 56 s.", "BoltzTraP2, band interpolation and Boltzmann transport (12 atoms, 4 bands, 542 irreducible k-points): 14 s on 4 vCPUs (AMD EPYC).", "Together these used 17 vCPU-minutes."]}}